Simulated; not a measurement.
{"material": "amorphous SiO₂/largely crystalline HfO₂ with an oxide layer of 50% Mg and 50% Th", "family": "dipole layers between amorphous silica and largely crystalline hafnia", "design": {"dopant": "Th", "codopant": "Mg", "share": 50}, "added_cations_1e14_per_cm2": {"Mg": 3.63, "Th": 3.63}, "method": "Learned potentials made this structure. NEP89 quenched the two films, and PET-MAD relaxed them, and then, with every mass set to 25 u, melted the middle of the stack at 5000 K, held it at 3200 K for 4.5 ps, cooled it to 1400 K in 9 ps and then to 100 K, and relaxed it. r²SCAN at 500 eV (PAW, Γ point, dipole correction) then relaxed it for up to 12 steps, towards 0.12 eV/Å. Atoms tagged 0 stayed where the potentials put them, and those tagged 2 moved as one body. The undoped stacks' and crystalline oxides' values were calculated beforehand in the DFT code, with the same PAW files. A threshold shift is the vacuum step of a blank, which is the same stack with a layer of HfO₂, less this stack's.", "check_against_measurements": "This method missed its check: for six elements, differences between mean shifts were 0.32 V off, where 0.25 was allowed and predicting no change gives 0.44. That supports a large change's direction, and not its size. The other quantities are unchecked. No measured shift was compared for Th.", "limits": "There is no silicon channel, gate metal or fixed charge, and the layer was put at the interface by hand. The potentials have no explicit long-range electrostatics. PET-MAD's energies favour large dipoles more than r²SCAN's do, so it probably exaggerates differences between layers. The slab's free faces can set its gap. The melt's height is fixed by an assumed volume for each oxide, which the added thickness mostly repeats.", "note": "This is one small glass. Its step scatters from glass to glass by 0.6 to 1.2 V, depending on the layer, so only the mean of many is a prediction. A state's shares are as the DFT code divides it among the atoms, and another division would give other shares.", "zero_of_the_shifts": "The blank only adds HfO₂ to HfO₂, which should shift nothing, yet its vacuum step lies 0.26 ± 0.05 V from that of the stack with no layer, for an unknown cause. So the zero of these shifts is unsure by about that much, and those from the blank were mostly more negative than the measured ones.", "threshold_shift_of_all_cells_V": {"mean": -0.279, "standard_error": 0.066, "cells": 128, "mean_from_the_stack_with_no_layer": -0.014}, "r2SCAN": {"vacuum_step_hafnia_less_silica_eV": -1.876, "slab_gap_eV": 3.478, "highest_filled_state_shares": {"O": 0.94, "Si": 0.04, "Hf": 0.0, "Th": 0.0, "Mg": 0.01}, "lowest_empty_state_shares": {"O": 0.4, "Si": 0.0, "Hf": 0.58, "Th": 0.01, "Mg": 0.0}, "threshold_shift_V": 0.48, "largest_force_left_eV_per_angstrom": 0.084, "dopants": {"Mg": {"effective_coordination_number": 3.88, "oxygen_bond_angstrom": 2.004, "share_of_its_oxygens_on_Si": 0.71, "share_of_its_oxygens_on_Hf": 0.43}, "Th": {"effective_coordination_number": 5.94, "oxygen_bond_angstrom": 2.345, "share_of_its_oxygens_on_Si": 0.43, "share_of_its_oxygens_on_Hf": 0.75}}, "Si_O_Si_bridges": 38, "oxygens_on_one_Si": 20, "O_O_bonds": 0}, "structure_from_the_learned_potentials": {"cell_angstrom": [10.5, 10.5, 29.0], "elements": "O O Si O Si O O O O O Si Si O O O O O O O Si O O Si O O O O O Si O O O O Si O Si O Si O O Si O O O Si O O O Si O Si Si Si Si Si O O O O O O O O O Si Si Si Si O Si O Si O O O Hf O O O O O O O Hf Hf O O O O O Hf Hf O O O O O O Hf Hf O O Hf O Hf O O Hf Hf O Hf Hf O O Hf O Hf O O Hf O O O O O O Hf O Hf O O Hf O O O Hf O Hf Hf O O Hf Hf O O O O Th O O Th Mg O O O Mg Th O Mg Mg O O O Th", "tags": "11101100100001111100010011001010101110101001101101000000001100000111111121221212111222211121221111211111122112211222122221212222112211121122211211111111111111111111", "positions_angstrom": [[2.114, 3.698, 12.202], [10.167, 4.232, 9.378], [2.313, 0.616, 9.532], [2.556, 7.418, 8.772], [9.028, 3.956, 10.473], [1.537, 6.254, 14.514], [2.048, 0.667, 7.946], [3.734, 3.728, 6.012], [4.13, 2.974, 10.669], [0.396, 8.59, 7.728], [4.088, 7.032, 8.422], [5.14, 9.681, 6.893], [4.251, 5.845, 7.335], [7.466, 2.901, 15.349], [5.399, 8.111, 12.373], [9.231, 4.968, 11.703], [1.441, 9.767, 9.891], [7.57, 9.59, 14.145], [7.866, 5.01, 7.623], [4.957, 4.532, 6.696], [5.914, 10.472, 8.095], [8.347, 0.064, 9.351], [1.022, 4.642, 8.586], [4.654, 8.32, 7.632], [6.361, 1.49, 10.502], [6.68, 8.973, 10.334], [7.579, 8.41, 7.924], [7.849, 2.363, 8.362], [3.955, 0.827, 13.992], [9.134, 9.117, 5.851], [10.356, 4.869, 15.996], [1.551, 3.405, 7.674], [7.48, 4.234, 9.966], [1.189, 8.236, 9.076], [7.29, 4.535, 13.245], [9.029, 10.184, 13.741], [6.298, 7.954, 15.835], [7.139, 3.821, 8.442], [4.633, 1.155, 12.538], [9.204, 5.132, 5.48], [2.528, 3.36, 10.698], [6.347, 9.361, 5.818], [3.873, 10.435, 6.22], [2.192, 4.663, 9.734], [6.849, 4.236, 14.752], [7.524, 7.031, 5.737], [8.367, 7.014, 13.319], [1.748, 1.983, 10.207], [2.306, 0.413, 6.362], [3.856, 0.468, 10.053], [7.704, 5.474, 6.074], [7.001, 9.549, 8.918], [0.225, 5.644, 5.868], [2.143, 3.384, 6.132], [7.676, 8.526, 6.298], [5.615, 3.677, 7.913], [6.231, 4.824, 5.668], [2.024, 1.841, 5.628], [4.884, 6.828, 9.792], [8.939, 2.322, 10.755], [0.423, 7.21, 5.412], [0.58, 5.734, 7.461], [1.295, 9.807, 5.696], [1.266, 4.502, 5.303], [0.193, 8.676, 6.136], [5.375, 6.842, 11.346], [7.984, 5.743, 12.411], [7.848, 1.567, 9.798], [0.106, 7.717, 10.105], [1.325, 5.486, 15.915], [3.897, 0.097, 19.981], [4.787, 1.501, 10.941], [9.064, 6.795, 21.862], [4.364, 8.927, 17.347], [7.315, 9.548, 23.636], [5.567, 8.259, 23.256], [3.834, 5.817, 20.053], [2.069, 4.275, 21.673], [0.122, 9.914, 19.158], [3.818, 1.865, 23.695], [7.54, 0.774, 20.115], [2.015, 4.247, 18.564], [6.734, 3.008, 19.31], [9.071, 3.016, 23.26], [0.316, 0.431, 22.162], [5.572, 4.267, 21.676], [0.32, 1.865, 23.689], [6.944, 6.376, 11.342], [2.404, 1.545, 18.269], [1.003, 1.934, 16.072], [9.065, 8.26, 23.255], [8.893, 6.283, 19.205], [3.812, 9.549, 23.63], [7.316, 7.108, 23.683], [4.037, 6.946, 15.167], [0.267, 6.076, 20.018], [2.667, 8.146, 19.13], [5.632, 6.482, 18.278], [7.316, 5.676, 22.156], [5.406, 6.037, 16.339], [9.629, 1.068, 14.384], [5.241, 4.498, 14.846], [5.476, 4.59, 19.393], [8.988, 1.527, 18.122], [2.027, 6.2, 19.125], [3.814, 7.11, 23.682], [3.816, 4.305, 23.628], [1.994, 10.028, 18.648], [0.977, 0.237, 15.114], [0.312, 9.551, 23.627], [3.815, 5.678, 22.156], [2.109, 2.818, 19.856], [4.746, 4.261, 17.456], [7.32, 1.863, 23.697], [3.817, 0.431, 22.168], [0.318, 4.306, 23.624], [8.814, 2.667, 19.752], [5.57, 9.518, 21.678], [2.067, 6.798, 21.858], [5.571, 3.014, 23.263], [2.069, 1.546, 21.874], [9.11, 4.228, 18.541], [5.566, 6.792, 21.866], [0.26, 2.235, 20.178], [2.064, 9.521, 21.672], [9.069, 4.27, 21.673], [2.069, 3.017, 23.258], [5.57, 1.542, 21.881], [5.952, 9.938, 16.592], [1.801, 6.528, 17.121], [9.067, 1.546, 21.876], [7.318, 0.428, 22.169], [9.354, 7.038, 17.478], [8.047, 9.672, 16.915], [9.05, 9.925, 12.148], [2.065, 8.262, 23.252], [2.482, 4.305, 15.86], [5.541, 1.337, 19.322], [0.316, 5.68, 22.151], [7.321, 4.304, 23.631], [9.06, 9.521, 21.676], [8.562, 9.871, 18.867], [3.455, 2.75, 16.853], [0.317, 7.11, 23.678], [6.241, 9.958, 18.634], [7.203, 5.528, 20.086], [2.456, 0.201, 13.82], [3.222, 4.939, 13.648], [5.079, 1.36, 17.337], [4.84, 10.195, 14.796], [9.459, 2.871, 16.39], [5.134, 8.328, 14.209], [4.191, 2.884, 19.78], [1.721, 9.635, 16.67], [3.803, 2.128, 14.961], [9.872, 9.488, 10.502], [8.604, 7.664, 15.551], [7.306, 5.498, 15.758], [7.317, 8.728, 12.157], [2.85, 8.046, 16.337], [4.393, 5.787, 12.082], [10.15, 9.198, 14.547], [7.934, 8.097, 19.497], [5.042, 8.287, 19.522]]}, "structure_after_r2SCAN": {"cell_angstrom": [10.5, 10.5, 29.0], "elements": "O O Si O Si O O O O O Si Si O O O O O O O Si O O Si O O O O O Si O O O O Si O Si O Si O O Si O O O Si O O O Si O Si Si Si Si Si O O O O O O O O O Si Si Si Si O Si O Si O O O Hf O O O O O O O Hf Hf O O O O O Hf Hf O O O O O O Hf Hf O O Hf O Hf O O Hf Hf O Hf Hf O O Hf O Hf O O Hf O O O O O O Hf O Hf O O Hf O O O Hf O Hf Hf O O Hf Hf O O O O Th O O Th Mg O O O Mg Th O Mg Mg O O O Th", "tags": "11101100100001111100010011001010101110101001101101000000001100000111111121221212111222211121221111211111122112211222122221212222112211121122211211111111111111111111", "positions_angstrom": [[1.97, 3.612, 12.149], [10.17, 4.236, 9.4], [2.298, 0.59, 9.524], [2.556, 7.418, 8.772], [9.015, 3.957, 10.48], [1.15, 6.15, 14.431], [2.048, 0.667, 7.946], [3.734, 3.728, 6.012], [4.092, 2.958, 10.674], [0.396, 8.59, 7.728], [4.088, 7.032, 8.422], [5.14, 9.681, 6.893], [4.251, 5.845, 7.335], [7.196, 2.834, 15.394], [5.272, 8.071, 12.328], [9.166, 4.962, 11.728], [1.437, 9.746, 9.893], [7.417, 9.565, 14.126], [7.866, 5.01, 7.623], [4.957, 4.532, 6.696], [5.914, 10.472, 8.095], [8.326, 0.069, 9.361], [1.022, 4.642, 8.586], [4.654, 8.32, 7.632], [6.331, 1.487, 10.521], [6.689, 8.949, 10.329], [7.579, 8.41, 7.924], [7.849, 2.363, 8.362], [3.75, 0.779, 13.928], [9.134, 9.117, 5.851], [9.982, 4.773, 15.959], [1.551, 3.405, 7.674], [7.472, 4.233, 9.962], [1.189, 8.236, 9.076], [7.254, 4.454, 13.308], [8.885, 10.139, 13.766], [6.008, 7.841, 15.659], [7.139, 3.821, 8.442], [4.511, 1.112, 12.519], [9.204, 5.132, 5.48], [2.487, 3.324, 10.668], [6.347, 9.361, 5.818], [3.873, 10.435, 6.22], [2.195, 4.652, 9.725], [6.636, 4.186, 14.761], [7.524, 7.031, 5.737], [8.238, 6.971, 13.322], [1.72, 1.956, 10.168], [2.306, 0.413, 6.362], [3.844, 0.448, 10.03], [7.704, 5.474, 6.074], [7.001, 9.549, 8.918], [0.225, 5.644, 5.868], [2.143, 3.384, 6.132], [7.676, 8.526, 6.298], [5.615, 3.677, 7.913], [6.231, 4.824, 5.668], [2.024, 1.841, 5.628], [4.868, 6.789, 9.785], [8.912, 2.327, 10.766], [0.423, 7.21, 5.412], [0.58, 5.734, 7.461], [1.295, 9.807, 5.696], [1.266, 4.502, 5.303], [0.193, 8.676, 6.136], [5.245, 6.758, 11.36], [7.884, 5.674, 12.438], [7.824, 1.57, 9.807], [0.11, 7.688, 10.098], [0.956, 5.384, 15.828], [3.45, -0.076, 19.925], [4.746, 1.484, 10.932], [8.591, 6.635, 21.799], [4.13, 8.642, 17.252], [6.842, 9.388, 23.572], [5.094, 8.099, 23.193], [3.384, 5.671, 19.976], [1.596, 4.115, 21.609], [-0.316, 9.752, 19.215], [3.345, 1.705, 23.631], [7.093, 0.639, 20.071], [1.526, 4.138, 18.499], [6.271, 2.841, 19.195], [8.598, 2.857, 23.197], [-0.157, 0.271, 22.098], [5.099, 4.107, 21.612], [-0.153, 1.705, 23.626], [6.789, 6.239, 11.397], [1.93, 1.39, 18.313], [0.917, 1.878, 16.057], [8.592, 8.1, 23.191], [8.439, 6.115, 19.169], [3.339, 9.39, 23.567], [6.843, 6.948, 23.619], [3.666, 6.858, 15.109], [-0.185, 5.946, 19.97], [2.31, 8.002, 19.02], [5.287, 6.293, 18.2], [6.843, 5.516, 22.092], [5.083, 5.96, 16.252], [9.471, 1.024, 14.444], [5.026, 4.474, 14.732], [5.013, 4.418, 19.28], [8.612, 1.369, 18.082], [1.574, 6.089, 19.058], [3.34, 6.95, 23.618], [3.343, 4.145, 23.564], [1.579, 9.899, 18.734], [0.822, 0.158, 15.109], [-0.161, 9.391, 23.563], [3.342, 5.518, 22.092], [1.631, 2.722, 19.8], [4.296, 4.131, 17.347], [6.847, 1.703, 23.634], [3.344, 0.271, 22.105], [-0.155, 4.146, 23.56], [8.349, 2.51, 19.691], [5.097, 9.358, 21.614], [1.594, 6.638, 21.795], [5.098, 2.854, 23.199], [1.596, 1.386, 21.81], [8.664, 4.09, 18.497], [5.093, 6.632, 21.802], [-0.207, 2.117, 20.156], [1.591, 9.361, 21.609], [8.596, 4.11, 21.609], [1.596, 2.857, 23.195], [5.096, 1.382, 21.817], [5.61, 9.785, 16.534], [1.399, 6.415, 17.055], [8.594, 1.386, 21.813], [6.845, 0.269, 22.106], [8.989, 7.001, 17.553], [7.681, 9.501, 16.907], [8.984, 9.895, 12.178], [1.592, 8.102, 23.188], [2.128, 4.231, 15.77], [5.067, 1.191, 19.243], [-0.158, 5.52, 22.087], [6.848, 4.144, 23.567], [8.587, 9.361, 21.612], [8.123, 9.7, 18.872], [2.975, 2.588, 16.76], [-0.156, 6.95, 23.614], [5.846, 9.848, 18.579], [6.728, 5.363, 20.04], [2.259, 0.111, 13.763], [2.932, 4.92, 13.606], [4.58, 1.174, 17.281], [4.606, 10.121, 14.726], [9.2, 2.731, 16.381], [4.757, 8.224, 14.118], [3.724, 2.743, 19.712], [1.46, 9.575, 16.71], [3.545, 2.08, 14.879], [9.818, 9.417, 10.534], [8.324, 7.597, 15.534], [7.028, 5.435, 15.795], [7.17, 8.732, 12.18], [2.503, 7.918, 16.381], [4.19, 5.768, 12.073], [9.961, 9.143, 14.614], [7.37, 7.942, 19.487], [4.74, 8.089, 19.448]]}, "run_times": ["melt and quench of 2 cells with the learned potential PET-MAD, 64 runs (164 atoms): 2,047 to 6,307 s each on 4 vCPUs (AMD EPYC, Intel Xeon).", "r²SCAN relaxation, 128 runs (164 atoms): 174 to 1,179 s each on 16 vCPUs (AMD EPYC, Intel Xeon).", "HSE06 single point, 4 runs (164 atoms): 700 to 747 s each on 16 vCPUs (AMD EPYC)."]}